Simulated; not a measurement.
{"formula": "PbZrO3", "space_group": "Amm2", "property": "Pockels effect", "method": {"name": "r²SCAN perturbation theory for χ⁽²⁾, the Raman tensors, the Born charges and the vibrations at Γ, in a clamped cell at 0 K and at low optical frequency", "program": "The DFT code, with our own scripts for combining those by Veithen, Gonze and Ghosez's formula", "known_error": "In our tests of χ⁽²⁾, from which the electrons' part follows, on 17 crystals with gaps over 1.5 eV in r²SCAN, a main entry was typically 15% from the one measured with infrared light and at worst 3 times it, in NaNO₂, and small entries were far rougher."}, "notes": ["The electrons' response keeps r²SCAN's own gap, which is about 3.1 eV on its k-mesh, though a mesh can miss the band edges. The electrons' part of r doesn't rest on the vibrations, and is given for its own best directions.", "Where a cation has a lone pair, as Pb, Bi and Sn can, r²SCAN can greatly overstate the polar distortion, as it did in PbTiO₃ and Sn₂P₂S₆.", "The values leave out spin–orbit coupling.", "The remaining notes are on the crystal's structure and ground state.", "A real form can lie above another if it is made at high pressure or temperature. DFT can also misrank two forms, as r²SCAN puts rutile above anatase, and hcp Co above bcc.", "The gap in r²SCAN is typically 20 to 30% too narrow, by our tests.", "With spin–orbit coupling a gap in r²SCAN is usually too narrow, so it needn't be nearer the real one than the gap without."], "caution": "The crystal's structure or ground state is in some doubt; see the notes after the results.", "structure": {"cell": {"a": 4.134, "b": 5.894, "c": 6.024}, "sites": [["Pb", "2a", 0, 0, 0], ["Zr", "2b", 0.5, 0, 0.4408], ["O", "2a", 0, 0, 0.3889], ["O", "4e", 0.5, 0.2342, 0.1517]], "relaxed_in": "r²SCAN", "starting_structure": "a calculated one from the Materials Project"}, "values": {"largest_r_pm_per_V": null, "largest_n3r_pm_per_V": null, "largest_n3r_over_the_permittivity_along_the_field_pm_per_V": null, "largest_electrons_part_pm_per_V": 0.87, "refractive_indices_for_light_polarised": {"along a": 2.377, "along b": 2.355, "along c": 2.293}}, "measured": ["Measured on PbZrO3 (Pbam): refractive index 2.2 (at 589 nm, greatest principal value).", "Measured on PbZrO3 (Pbam): refractive index 2.18 (at 589 nm, middle principal value).", "Measured on PbZrO3 (Pbam): refractive index 2.16 (at 589 nm, least principal value)."], "ground_state": {"method": "r²SCAN", "program": "dft", "energy_above_hull_meV_per_atom": 41, "magnetic_order": "none"}, "notes_on_the_results": {"notes": ["No r is given. A vibration at Γ is imaginary, at 79i cm⁻¹, so in r²SCAN the crystal would distort, unless zero-point motion or heat holds it. The ions' response is given only at a minimum. That vibration's kinetic energy is 53% O, 34% Pb and 13% Zr. Moving the atoms along the vibration at 79i cm⁻¹ would lower the space group to Cm.", "The remaining notes are on the crystal's structure and ground state.", "Another structure of this formula, a measured one (COD 2003071) in space group Pbam, lies 7 meV per atom below the crystal."]}, "run_times": {"this_property": ["r²SCAN DFPT Raman tensors and χ⁽²⁾ with their ground state (5 atoms, 4×4×4 k-mesh, 10×10×10 k-mesh for the field's response in a reduced basis): 2.4 min on 16 vCPUs (AMD EPYC).", "r²SCAN DFPT Γ-point phonons, permittivity and Born charges with their ground state (5 atoms, 128 k-points, 128-point k-mesh for the field's response in a reduced basis): 2.6 min on 4 vCPUs (Intel Xeon).", "Together these used 48 vCPU-minutes."]}}